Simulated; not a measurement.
{"formula": "IrCu2", "space_group": "P-3m1", "property": "Bader charges", "method": {"name": "r²SCAN, with Bader's analysis of the density", "program": "our DFT code", "known_error": "In our tests on over 100 crystals, our DFT code's and VASP's mean charges of an element differed by 0.01 e in the median, and by about 0.3 e at most, in perchlorates, where our DFT code's match a calculation with all the electrons."}, "notes": ["A Bader charge is not an oxidation state: in a salt it's usually smaller, and in an alloy it also counts how the atoms share the space.", "Our own script averages the atoms' charges, and gives any maximum of the density on a bond between two like atoms of a non-metal or metalloid to those atoms.", "Electrons between the atoms, as in an electride, count as an atom's unless the density has a maximum there.", "The values leave out spin–orbit coupling."], "values": {"mean_charges_e": {"Ir": -0.3, "Cu": 0.15}, "mean_basin_volumes_Å3": {"Ir": 15.6, "Cu": 11.2}}, "structure": {"cell": {"a": 2.639, "c": 6.292}, "sites": [["Ir", "1a", 0, 0, 0], ["Cu", "2d", "1/3", "2/3", 0.342]], "relaxed_in": "r²SCAN", "starting_structure": "a calculated one from the Alexandria database"}, "ground_state": {"method": "r²SCAN", "program": "our DFT code", "energy_above_hull_meV_per_atom": 56, "magnetic_order": "none"}, "notes_on_the_results": {"notes": ["The remaining notes are on the crystal's structure and ground state.", "Spin–orbit coupling takes the ground state's density of states at the Fermi level from 0.65 to 0.79 per eV per atom."]}, "run_times": {"this_property": ["Our DFT code, r²SCAN single point with Bader charges (3 atoms, 6,561 k-points): 19 s on 4 vCPUs (Intel Xeon)."]}}